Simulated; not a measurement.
{"step": "Al(Me-amd)(CH3)2* → Al(CH3)2* + Me-amd*", "abbreviations": {"Me-amd": "N,N'-dimethylacetamidinate, C4H9N2"}, "face": "Al₃Sc(111)", "about": "Part of a network of reactions for the thermal atomic layer deposition of Al3Sc on itself. The slab was cut from the crystal at rev-vdW-DF2's lattice (a = 4.094 Å), and is 7.3 Å thick, with its lowest 50% of atoms held and Al and Sc outermost. In rev-vdW-DF2 it had the lowest surface energy of 9 endings of 5 low-index faces that aren't polar, each in its smallest cell, at chemical potentials midway between those of the film's equilibria with its two neighbouring solids. In rev-vdW-DF2's tests of this slab with Cl, CO and an adatom, a finer k-mesh than the energies' moved an energy of adsorption by up to 0.03 eV (2.3%), a wider cell (where the site was the same) by 0.04 eV (2.8%), and more held layers by 0.11 eV (7.6%), where the percentages are of those energies' mean size.", "method": "Plane-wave PAW DFT in our DFT code. rev-vdW-DF2 made the structures and vibrations, from starts that learned potentials proposed, and r²SCAN+rVV10, optB88-vdW and RPBE are single points on those structures. optB88-vdW is close kin to rev-vdW-DF2, so their agreement shows little, and RPBE has no dispersion, so it binds large fragments too weakly. A star marks what is adsorbed. Each fragment is alone in its cell on a clean face, where a film that grows is crowded and rough. Energies are electronic, with no zero-point energy unless they say so. The slab is Al48Sc16, with its lowest 32 atoms held, in a cell of 1.16 nm² by 25 Å, with a dipole correction. Its k-mesh is 2×2 shifted for structures and 3×3 shifted for energies, which are extrapolated from a Gaussian smearing of 0.2 eV. Each energy had a search for lower electronic states. rev-vdW-DF2's also tested for a magnet, and the other methods have spin only where it found one. Wavenumbers are with the slab held still, so by the reduced mass the stretch of a bond to one of its atoms is too low, by up to about half where that atom is much the lighter. Reactants and products are each at their lowest found, and apart, from runs that aren't among those timed here. Free molecules and solids were relaxed in rev-vdW-DF2 too, in cells and meshes of their own, and each method has one cutoff for them and the slab. Atoms count as bonded within 1.22 times the sum of their covalent radii plus 0.1 Å, and hollows of different stacking aren't told apart.", "search": "The learned potential PET-MAD began 32 scans, and refined the lowest, which it also tried at 24 other places. Another learned potential climbed from 32 copies of the lowest tops. DFT tried 3 of the lowest paths, and a lower one may exist. Moves between sites and conformers are taken to be faster than the step. One calculator jumped between all these structures, which is the likely cause of any warning on its trajectory's energy.", "known_errors": ["Against 15 barriers of small molecules on Ru, Rh, Ir and NiAl, derived from measurements (three are those of functionals that match molecular beams, one of them RPBE), the mean absolute error was 0.41 eV (46% of the mean size) in rev-vdW-DF2, 0.50 (55%) in r²SCAN+rVV10, 0.35 (39%) in optB88-vdW and 0.16 (18%) in RPBE. On average rev-vdW-DF2 put the 7 from the gas 0.56 eV (77%) too low, the 5 splittings on the surface 0.29 eV (31%) too low and the 3 recombinations 0.28 eV (22%) too high. In rev-vdW-DF2, 29 differences between them of over 0.2 eV (0.87 on average) were 58% off, and 86% had the right sign. So rev-vdW-DF2 missed our pass mark (0.2 eV and 25%, with differences under 50% off and 85% right in sign). RPBE met it. Trends between faces are barely tested. No measured case had a halogen, a precursor or a large ligand, or was on Mo or a silicide.", "In all 26 whole reactions that were checked against tabulated enthalpies (of metal halides, carbonyls and RuO₄), all four methods put the way from the gaseous precursor to the film too far uphill, by a mean 1.6 to 1.9 eV a molecule (47% to 57% of the mean size). Their spread doesn't show this error, and how it's shared among the steps is unknown.", "A random 162 steps were searched again on PET-MAD alone, about three times as hard and from another seed. In rev-vdW-DF2 its top was over 0.1 eV lower (about 14% of a typical barrier) in 24, and that much higher in 11. Only 10 of the lower ones were converged saddles that lead to the products, and those were at most 0.5 eV lower.", "As a test of the program alone, VASP made r²SCAN+rVV10 single points on the same structures for 1099 steps of smaller fragments without spin. Its barriers differed from our DFT code's by a mean 0.004 eV (0.6% of their mean size), and by at most 0.03."], "outcome": "The top is a saddle that was converged on DFT's forces, with a negative curvature along its mode. DFT relaxations from its two sides gave the structures before and after it. Those could stop at 0.05 eV/Å, so either may be a shelf and no true minimum.", "top_above_the_reactants_eV": {"rev-vdW-DF2": 0.39, "r²SCAN+rVV10": 0.39, "optB88-vdW": 0.45, "RPBE": 0.62, "range": "0.23 eV, 50% of their mean size (0.06 eV without RPBE)"}, "top_above_the_free_molecule_eV": {"rev-vdW-DF2": -0.93, "r²SCAN+rVV10": -0.98, "optB88-vdW": -0.95, "RPBE": 0.95, "range": "1.93 eV, 203% of their mean size (0.05 eV without RPBE)", "signs": "differ, but only by RPBE's"}, "reaction_energy_eV": {"rev-vdW-DF2": -0.27, "r²SCAN+rVV10": -0.31, "optB88-vdW": -0.23, "RPBE": -0.03, "range": "0.28 eV, 133% of their mean size (0.08 eV without RPBE)", "signs": "too near zero to tell"}, "rates": {"about": "By transition-state theory, at kT/h over the highest in free energy of the top and the two sides, with no tunnelling, diffusion or count of equivalent paths. Where two fragments meet, a constant is per site, and is to be multiplied by both coverages. The adsorbate's atoms vibrate harmonically on a rigid slab, with imaginary modes and those under 50 cm⁻¹ raised to that, which understates the entropy of what is loosely bound.", "°C": [200, 300, 400], "forward": {"rev-vdW-DF2_zero_point_change_to_the_top_eV": -0.03, "rev-vdW-DF2_prefactor_over_the_top_at_300_°C_per_s": "2.1e+12", "log10_rate_constant_per_s": {"rev-vdW-DF2": [8.5, 9.1, 9.6], "r²SCAN+rVV10": [8.5, 9.2, 9.6], "optB88-vdW": [7.8, 8.6, 9.2], "RPBE": [6.1, 7.2, 8.0], "range": [2.4, 2.0, 1.6], "range_without_RPBE": [0.7, 0.6, 0.4]}}, "backward": {"rev-vdW-DF2_zero_point_change_to_the_top_eV": 0.05, "rev-vdW-DF2_prefactor_over_the_top_at_300_°C_per_s": "1.6e+12", "log10_rate_constant_per_s": {"rev-vdW-DF2": [4.6, 5.9, 6.8], "r²SCAN+rVV10": [4.1, 5.5, 6.5], "optB88-vdW": [4.4, 5.7, 6.7], "RPBE": [4.8, 6.1, 7.0], "range": [0.7, 0.6, 0.5], "range_without_RPBE": [0.5, 0.4, 0.3]}}, "from_the_gas": {"about": "Of an ideal gas that is trapped at every collision, and then either leaves or takes this step, on 15 sites a nm².", "collisions_per_site_and_s_at_10_Pa": [6800.0, 6200.0, 5700.0], "log10_chance_per_collision": {"rev-vdW-DF2": [0.0, -0.6, -1.6], "r²SCAN+rVV10": [0.0, -0.3, -1.2], "optB88-vdW": [0.0, -0.4, -1.4], "RPBE": [-18.8, -16.9, -15.6], "range": [18.8, 16.6, 14.4], "range_without_RPBE": [0.0, 0.3, 0.4]}}}, "in_rev-vdW-DF2": {"apart": {"Al(Me-amd)(CH3)2*": "Al to 2 Al and 1 Sc; N to 1 Sc; N to 1 Al", "Al(CH3)2*": "Al to 2 Al and 1 Sc; C to 1 Sc", "Me-amd*": "N to 1 Al and 1 Sc (×2); C to 1 Al and 1 Sc"}, "along_the_path": {"before": {"eV_against_the_top_on_the_structures_mesh": -0.14, "parting_Al1–N14_Å": 1.97, "bonded": "Al to 2 Al and 1 Sc; C to 1 Sc; N to 1 Al and 1 Sc"}, "top": {"eV_against_the_top_on_the_structures_mesh": 0.0, "parting_Al1–N14_Å": 2.49, "bonded": "Al to 2 Al and 1 Sc; N to 1 Al; C to 1 Sc; N to 1 Al and 1 Sc"}, "after": {"eV_against_the_top_on_the_structures_mesh": -0.33, "parting_Al1–N14_Å": 4.48, "bonded": "Al to 2 Al and 1 Sc; C to 1 Sc (×2); N to 1 Al and 1 Sc (×2)"}}, "at_the_top": {"bonds_to_the_slab_Å": {"Al1–Al(s)": [2.64, 2.86], "Al1–Sc(s)": [2.92], "N14–Al(s)": [2.09], "C15–Sc(s)": [2.81], "N20–Al(s)": [2.07], "N20–Sc(s)": [2.58]}, "own_bonds_Å": {"Al1–C2": 1.98, "Al1–C6": 2.0, "Al1–N14": 2.49, "C10–N14": 1.47, "N14–C15": 1.36, "C15–C16": 1.51, "C15–N20": 1.35, "N20–C21": 1.48}, "bader_charge_e": -1.25, "bader_charges_e": {"Al1": 1.4, "C2": -0.69, "C6": -0.75, "C10": 0.29, "N14": -1.39, "C15": 0.87, "C16": 0.01, "N20": -1.36, "C21": 0.28}, "work_function_eV": {"clean": 4.43, "with_it": 3.38}, "d_band_centre_of_the_bonded_atoms_when_clean_eV": 1.95, "largest_move_of_a_slab_atom_Å": 0.26, "wavenumbers_cm-1": "128i 63 81 86 106 113 120 131 144 156 165 178 192 203 213 232 243 263 310 345 364 461 501 513 541 576 580 594 631 646 705 770 932 987 1011 1074 1081 1091 1103 1127 1160 1214 1312 1344 1347 1349 1391 1396 1398 1404 1406 1419 1422 1427 1437 1459 1463 2821 2893 2905 2915 2929 2935 2962 2975 2981 2984 2986 2987 3010 3035 3079", "structure_Å": "Al1 0.00 0.00 2.14; C2 -1.31 -0.01 3.62; H3 -1.49 1.03 3.94; H4 -0.94 -0.56 4.50; H5 -2.29 -0.43 3.33; C6 1.82 0.57 2.75; H7 1.63 1.47 3.36; H8 2.66 0.85 2.07; H9 2.24 -0.20 3.41; C10 1.33 -2.80 2.68; H11 2.15 -2.22 2.25; H12 1.60 -3.87 2.60; H13 1.24 -2.53 3.75; N14 0.09 -2.48 1.94; C15 -1.05 -3.06 2.42; C16 -1.00 -3.84 3.71; H17 -0.08 -4.44 3.78; H18 -1.01 -3.15 4.57; H19 -1.85 -4.52 3.81; N20 -2.22 -2.87 1.78; C21 -3.42 -3.20 2.58; H22 -3.38 -2.70 3.56; H23 -4.31 -2.84 2.04; H24 -3.55 -4.29 2.72; Sc(s) 1.73 0.66 -0.12; Al(s) -1.21 0.62 -0.12; Al(s) 0.36 -1.83 -0.02; Sc(s) -1.21 -4.35 -0.07; Al(s) -2.63 -1.79 0.06"}}, "notes": ["In RPBE the reactant lies above the free molecule at this structure, so that method's rates here mean little.", "No barrier was sought between the gas and its adsorbed state."], "run_times": ["a search for a fragment's poses with the learned potential PET-MAD (88 atoms): 810 s on 16 vCPUs (AMD EPYC).", "a search for a step's saddles with the learned potential PET-MAD (88 atoms): 1,527 s on 16 vCPUs (AMD EPYC).", "rev-vdW-DF2 search for a saddle and its ends in our DFT code, with the learned potential PET-MAD choosing the steps, 2 runs (88 atoms): 468 to 733 s each on 16 vCPUs (AMD EPYC).", "rev-vdW-DF2 relaxation of a slab in our DFT code (64 atoms): 17 s on 16 vCPUs (AMD EPYC).", "rev-vdW-DF2 single point on a slab in our DFT code, with a search for lower electronic states, 3 runs (64 to 88 atoms): 14 to 212 s each on 16 vCPUs (AMD EPYC).", "r²SCAN+rVV10 single point on a slab in our DFT code, with a search for lower electronic states, 2 runs (64 to 88 atoms): 59 to 112 s each on 16 vCPUs (AMD EPYC).", "optB88-vdW single point on a slab in our DFT code, with a search for lower electronic states, 2 runs (64 to 88 atoms): 23 to 45 s each on 16 vCPUs (AMD EPYC).", "RPBE single point on a slab in our DFT code, with a search for lower electronic states, 2 runs (64 to 88 atoms): 12 to 36 s each on 16 vCPUs (AMD EPYC, Intel Xeon).", "searches for saddles and their ends with a learned potential, and not DFT (88 atoms): 20 s on one shared H100.", "rev-vdW-DF2 force constants of an adsorbate by finite differences in our DFT code, 4 runs (88 atoms): 486 to 515 s each on 16 vCPUs (AMD EPYC, Intel Xeon)."]}